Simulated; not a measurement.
{"title": "Diffusion of Ni through NbSi₂, by Si vacancies", "series": ["Guests in NbSi₂, on the Si site", "Ni in silicides, on a non-metal's site"], "method": "Plane-wave PAW DFT in our DFT code, in a neutral periodic cell of the ideal crystal, of fixed size, at 0 K, with no zero-point energy or spin–orbit coupling. The learned potential PET-OMat-S 1.0 proposed starting structures, and gives none of the values. r²SCAN relaxed them with quicker settings: a 2×2×2 k-mesh, a smearing of 0.2 eV, coarser grids, larger cores for a host's late metals, and plane waves that fade out around 390 eV. r²SCAN's energies are single points at those structures, on a 5×5×5 mesh (interpolated from a coarser one) with that cutoff at 510 eV and a search for lower electronic and magnetic states, and are extrapolated from a smearing of 0.1 eV to none. PBEsol, RPBE and optB86b-vdW gave single points on the coarse mesh, with spin only where r²SCAN has moments and with those structures stretched to each one's own lattice, and take r²SCAN's correction for the mesh.", "search": "The potential found 35 forms and tried 84 paths between them. r²SCAN then made 22 relaxations, screened the saddles that could matter by single points, and made 10 climbing-image elastic bands, from bent starts. No saddle's vibrations were calculated. The search allows one vacancy, within 5.5 Å of the guest, and at most one host atom on a wrong site, so it leaves out clusters of vacancies. This is diffusion through the perfect lattice, while in a real film grain boundaries are often much faster.", "definitions": "The migration barrier is the highest saddle of the lowest path found on which the guest can travel without end, over the defect's lowest form. The pair has to travel as a whole, so the vacancy must also get round the guest, or leave it and come back. A binding energy is positive where the two attract. The activation energies are the highest saddle over the lone guest on its site, with and without the cost of making the vacancy, and hold at low temperature while few guests are paired. But where a vacancy costs less than the binding energy, most guests on these sites are paired in equilibrium, so the one with equilibrium vacancies counts from the pair, and equals the migration barrier. Clusters aren't allowed for. A guest that prefers another sort of site has to pay that difference too. A removed host atom goes to a reservoir at either of two limits. Each is where the host meets that pure element (body-centred cubic Nb; diamond-cubic Si) or, if that comes first, where the other element's vacancies cost nothing. Each method has its own limits, which are named as in r²SCAN. These are outer bounds, which ignore antisites, the host's other compounds and any that the guest would form. A relaxation volume is by how much the defect would swell the crystal at a fixed shape (which the bulk modulus also assumes), and directions are on the conventional cell's three axes.", "known_errors": "Against measurements, the main method's activation energies with equilibrium vacancies, taken at a pure element's chemical potential or midway between the two and not at these records' narrower limits, were 51% off on average (2.25 eV, and at worst 101% too high, for Mo in MoSi₂) for 10 cases in TiC, ZrC, NbC, NiAl, MoSi₂, TiSi₂, CoSi₂ and TiN, and 9 were too high. That misses our mark for the values. The other functionals erred alike. The cell's size and the search's limits explain a part. The rest, which wasn't tested, is probably that real samples are off stoichiometry, and diffuse by clusters of defects or along boundaries. So diffusion in a real film may be many decades faster. The barrier wasn't checked apart from the other terms. In tests, a final mesh 1.6 times as dense moved 9 barriers by 0.01 eV on average (0.4% of their size, and 0.03 eV at most), and 21 vacancies' formation energies by 0.03 eV on average (1.4% of their size, and 0.13 eV at most). Cells of twice the size moved 14 barriers by 0.09 eV on average (3.0% of their size, and 0.39 eV at most), and 12 vacancies' formation energies by 0.07 eV on average (2.3% of their size, and 0.29 eV at most). VASP in our DFT code's place moved 7 barriers by 0.01 eV on average (0.3% of their size, and 0.02 eV at most), and 4 vacancies' formation energies by 0.01 eV on average (0.3% of their size, and 0.02 eV at most). The search can miss a lower path or form. Of 53 routes that a test searched again, twice as hard and with other potentials, 4 ended with a saddle or a resting form over 0.1 eV lower, and 2 with one that much higher, by up to 23% of the barrier. Binding energies are less sure in proportion. The denser mesh moved 7 of them by 0.03 eV on average (9% of their size, and 0.06 eV at most), and the larger cells moved 10 by 0.04 eV (10%, and 0.14 eV at most).", "host": {"name": "NbSi₂", "structure": "CrSi₂ type", "space_group": "P6_222 (180)", "r²SCAN lattice constants, Å": [4.795, 4.795, 6.582], "r²SCAN bulk modulus, GPa": 185, "supercell": "162 sites, at least 13.16 Å from their images", "formation energy, eV per atom": {"r²SCAN": -0.53, "PBEsol": -0.66, "RPBE": -0.53, "optB86b-vdW": -0.53}, "r²SCAN mean Bader charges, e": {"Nb": 0.9, "Si": -0.45}, "r²SCAN chemical potentials, in eV from the pure elements'": {"Nb-rich": {"Nb": 0.0, "Si": -0.8}, "Si-rich": {"Nb": -1.6, "Si": 0.0}}}, "values": {"migration barrier, eV": {"r²SCAN": 0.78, "PBEsol": 0.76, "RPBE": 0.7, "optB86b-vdW": 0.71}, "vacancy's formation energy, eV": {"against pure Si": {"r²SCAN": 2.43, "PBEsol": 2.77, "RPBE": 2.29, "optB86b-vdW": 2.43}, "Nb-rich": {"r²SCAN": 1.63, "PBEsol": 1.78, "RPBE": 1.5, "optB86b-vdW": 1.63}, "Si-rich": {"r²SCAN": 2.43, "PBEsol": 2.77, "RPBE": 2.29, "optB86b-vdW": 2.43}}, "activation energy with equilibrium vacancies, eV": {"Nb-rich": {"r²SCAN": 2.36, "PBEsol": 2.63, "RPBE": 2.22, "optB86b-vdW": 2.42}, "Si-rich": {"r²SCAN": 3.16, "PBEsol": 3.62, "RPBE": 3.01, "optB86b-vdW": 3.22}}, "binding energy of the lowest pair, eV": {"r²SCAN": 0.06, "PBEsol": -0.09, "RPBE": -0.02, "optB86b-vdW": -0.08}, "activation energy at a fixed concentration of vacancies, eV": {"r²SCAN": 0.73, "PBEsol": 0.85, "RPBE": 0.72, "optB86b-vdW": 0.79}, "r²SCAN binding energy of a pair 5.47 Å apart, partly with the quicker settings, eV": -0.05, "the path's highest hop that moves the guest": {"in which": "the guest moves 2.71 Å", "its top over the lowest pair, eV": {"r²SCAN": 0.78, "PBEsol": 0.76, "RPBE": 0.7, "optB86b-vdW": 0.71}}, "directions": "That barrier is for travel along [0 0 1] or any equivalent. A vacancy that goes further than 5.5 Å from the guest wasn't tried, and might open more directions at that barrier.", "migration barrier in all three dimensions (an upper bound), eV": {"r²SCAN": 1.1, "PBEsol": 1.0, "RPBE": 1.0, "optB86b-vdW": 0.95}, "agreement": "r²SCAN, PBEsol, RPBE and optB86b-vdW put the migration barrier from 0.70 to 0.78 eV, a spread of 10% of r²SCAN's value."}, "rates": {"about": "Each is log₁₀ of a rate in s⁻¹, as ν exp(−E/kT) with that functional's energy. ν is 2.6 THz, the frequency in a sine-shaped well of the limiting hop's r²SCAN height, length and mass. That leaves out the entropy and the number of equivalent hops, which can add two or more decades, and an error of 0.1 eV is 0.75 decades at 400 °C.", "one pair's passages over the highest saddle": {"100 °C": {"r²SCAN": 1.8, "PBEsol": 2.2, "RPBE": 2.9, "optB86b-vdW": 2.8}, "400 °C": {"r²SCAN": 6.6, "PBEsol": 6.7, "RPBE": 7.2, "optB86b-vdW": 7.1}, "800 °C": {"r²SCAN": 8.7, "PBEsol": 8.8, "RPBE": 9.1, "optB86b-vdW": 9.1}}}, "the lowest form, in r²SCAN": {"form": "The guest lies off the sites, 1.32 Å from the nearest. Empty sites: Si (1.3 Å from the guest), Si (1.3 Å from the guest).", "guest's nearest atoms' distances, Å": {"Si": [2.48, 2.48, 2.49, 2.49], "Nb": [2.55, 2.55, 3.21, 3.21, 3.22, 3.22]}, "guest's Bader charge, e": -0.3, "guest's Bader volume, Å³": 14.7, "guest's moment, μB": 0.0, "relaxation volume, Å³": -2.5, "atoms around the guest (x y z from it, Å)": "Si -0.02 -1.33 -2.09; Si 0.02 1.33 -2.09; Si 1.14 0.68 2.11; Si -1.14 -0.68 2.11; Nb 1.27 2.21 0.01; Nb -1.28 -2.21 0.01; Nb 2.38 0.03 -2.15; Nb -2.38 -0.03 -2.15; Nb 1.16 -2.07 2.17; Nb -1.17 2.07 2.17"}, "the highest saddle, in r²SCAN": {"on a hop in which": "the guest moves 2.71 Å", "guest's nearest atoms' distances, Å": {"Si": [2.27, 2.32], "Nb": [2.55, 2.56, 2.91]}, "guest's Bader charge, e": -0.4, "guest's Bader volume, Å³": 15.2, "guest's moment, μB": 0.0, "relaxation volume, Å³": 0.0, "atoms around the guest (x y z from it, Å)": "Si -0.22 -2.02 1.00; Si -1.45 -1.26 -1.31; Nb 2.21 -0.77 1.01; Nb -1.61 1.44 -1.36; Nb -2.68 -0.65 0.92; Si 2.00 2.00 0.88; Si 0.90 2.65 -1.24; Nb 0.94 -2.72 -1.25; Si -1.42 -0.03 3.11; Si -2.63 2.11 0.93"}, "path": {"about": "Energies here are r²SCAN's with the quicker settings, over form A, which is the lowest with the final ones. These hops can be repeated without end, and each round advances the guest by 2.19 Å along [0 0 1] on average.", "forms": {"A": {"energy, eV": 0.0, "form": "The guest lies off the sites, 1.32 Å from the nearest. Empty sites: Si (1.3 Å from the guest), Si (1.3 Å from the guest)."}, "B": {"energy, eV": 0.19, "form": "The guest is on a site of Si, 0.01 Å from its centre. Empty site: Si (2.6 Å from the guest)."}, "C": {"energy, eV": 0.09, "form": "The guest is on a site of Si, 0.11 Å from its centre. Empty site: Si (3.1 Å from the guest)."}, "D": {"energy, eV": 0.18, "form": "The guest is on a site of Si, 0.09 Å from its centre. Empty site: Si (2.6 Å from the guest)."}}, "hops": [{"from": "A", "to": "B", "in which": "the guest moves 1.31 Å", "top, eV": 0.31}, {"from": "B", "to": "C", "in which": "an atom of Si moves 2.49 Å", "top, eV": 0.64}, {"from": "C", "to": "D", "in which": "an atom of Si moves 2.56 Å", "top, eV": 0.45}, {"from": "D", "to": "D", "in which": "the guest moves 2.71 Å", "top, eV": 0.77}, {"from": "D", "to": "C", "in which": "an atom of Si moves 2.56 Å", "top, eV": 0.45}, {"from": "C", "to": "B", "in which": "an atom of Si moves 2.49 Å", "top, eV": 0.64}, {"from": "B", "to": "A", "in which": "the guest moves 1.31 Å", "top, eV": 0.31}]}, "run_times": ["r²SCAN relaxation of the perfect supercell, in our DFT code (162 atoms): 75 s on 16 vCPUs (AMD EPYC).", "r²SCAN single points at the full cutoff, on the fine mesh with a search for lower electronic states, and on the coarse mesh, in our DFT code, 10 runs (161 to 162 atoms): 41 to 55 s each on one H100.", "single points in PBEsol, RPBE, optB86b-vdW, in our DFT code, 4 runs (161 to 162 atoms): 11 to 54 s each on one H100.", "relaxations of a reference crystal or molecule in each functional, in our DFT code, 8 runs (1 to 9 atoms): 6 to 70 s each on 8 vCPUs (AMD EPYC, AMD EPYC 9755).", "a search for forms and paths with the learned potential PET-OMat-S 1.0, which only proposes structures (161 atoms): 525 s on 8 vCPUs (AMD EPYC).", "a stretch of the search for the lowest path, which is many r²SCAN relaxations and elastic bands, in our DFT code (161 atoms): 391 s on one H100.", "a search for single sites' forms with the learned potential PET-OMat-S 1.0, which only proposes structures, 2 runs (161 to 162 atoms): 92 to 357 s each on 4 vCPUs (AMD EPYC).", "r²SCAN relaxations of one site, in our DFT code, 2 runs (161 to 162 atoms): 487 to 742 s each on 8 vCPUs (AMD EPYC, AMD EPYC 9755)."]}